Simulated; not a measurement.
{"formula": "Ca2Mn2Si3O12", "space_group": "I4_1/acd", "property": "Bader charges", "method": {"name": "r²SCAN+U (U = 1.7 eV on Mn), with Bader's analysis of the density", "program": "our DFT code", "known_error": "In our tests on over 100 crystals, our DFT code's and VASP's mean charges of an element differed by 0.01 e in the median, and by about 0.3 e at most, in perchlorates, where our DFT code's match a calculation with all the electrons."}, "notes": ["A Bader charge is not an oxidation state: in a salt it's usually smaller, and in an alloy it also counts how the atoms share the space.", "Our own script averages the atoms' charges, and gives any maximum of the density on a bond between two like atoms of a non-metal or metalloid to those atoms.", "The remaining notes are on the crystal's structure and ground state.", "In our tests on oxides, the gap in r²SCAN with a U missed measured ones by 0.5 eV on average, and was about as often too wide as too narrow.", "r²SCAN+U can choose the wrong magnetic order, or give one to a crystal that really has none."], "structure": {"origin_choice": 2, "cell": {"a": 11.857, "c": 11.713}, "sites": [["Ca", "16e", 0.1195, 0, 0.25], ["Mn", "16c", 0, 0, 0], ["Si", "8a", 0, 0.25, 0.375], ["Si", "16e", 0.3732, 0, 0.25], ["O", "32g", 0.0413, 0.0417, 0.6503], ["O", "32g", 0.0466, 0.1485, 0.9589], ["O", "32g", 0.152, 0.0349, 0.4543]], "relaxed_in": "r²SCAN+U (U = 1.7 eV on Mn)", "starting_structure": "a calculated one from the Materials Project"}, "values": {"mean_charges_e": {"Ca": 1.61, "Mn": 2.1, "Si": 3.3, "O": -1.45}, "mean_basin_volumes_Å3": {"Ca": 10.7, "Mn": 6.7, "Si": 2.9, "O": 13.5}}, "ground_state": {"method": "r²SCAN+U", "program": "our DFT code", "energy_above_hull_meV_per_atom": 73, "magnetic_order": "antiferromagnetic"}, "run_times": {"this_property": ["Our DFT code, r²SCAN+U single point with Bader charges (76 atoms, 4×4×4 k-mesh, spin-polarised): 2.5 min on 16 vCPUs (AMD EPYC)."]}}